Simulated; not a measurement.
{"formula": "BaZr4(AsO4)6", "space_group": "R-3", "property": "electronic permittivity and Born charges", "method": {"name": "HSE06 perturbation theory, with the ions held, on the structure from r²SCAN", "program": "dft", "known_error": "In our tests of HSE06 on 19 crystals without moments, the electronic permittivity was typically 2% from the measured one, and at worst 35% too low."}, "notes": ["The indices and the reflectance, at normal incidence, hold well below the gap and above the vibrations, and the polarisability is by Clausius and Mossotti's relation. A single permittivity is a mean over directions, and the single index and the reflectance follow from the mean electronic permittivity. The principal indices are listed lowest first, and the birefringence is their spread.", "Tensors have x along a and y in the plane of a and b, and a Born tensor is that of the atom at its site's listed position, with a row for each direction of the field. An element's sites are numbered in the structure's order.", "The structure's stability wasn't tested in HSE06.", "The remaining notes are on the crystal's structure and ground state.", "The gap in r²SCAN is typically 20 to 30% too narrow, by our tests."], "values": {"electronic_permittivity": 2.93, "refractive_index": 1.71, "principal_refractive_indices": [1.703, 1.703, 1.725], "birefringence": 0.022, "reflectance_below_the_gap": 0.069, "electronic_polarisability_Å3_per_formula_unit": 53.1, "electronic_permittivity_tensor": [[2.9, 0, 0], [0, 2.9, 0], [0, 0, 2.98]], "born_charges_e": [{"site": "Ba", "mean": 2.73, "tensor": [[2.4, -0.05, 0], [0.05, 2.4, 0], [0, 0, 3.38]]}, {"site": "Zr1", "mean": 5.71, "tensor": [[5.32, -0.15, 0], [0.15, 5.32, 0], [0, 0, 6.48]]}, {"site": "Zr2", "mean": 5.62, "tensor": [[5.76, -0.82, 0], [0.82, 5.76, 0], [0, 0, 5.34]]}, {"site": "As", "mean": 4.05, "tensor": [[3.99, 0.17, 0.59], [-0.52, 4.22, -0.12], [0.58, 0.4, 3.94]]}, {"site": "O1", "mean": -2.16, "tensor": [[-1.96, 1.08, -0.44], [1.02, -2.41, 0.66], [-0.49, 0.8, -2.11]]}, {"site": "O2", "mean": -2.07, "tensor": [[-1.38, 0.58, -0.71], [0.72, -2.28, 1.28], [-0.76, 1.16, -2.53]]}, {"site": "O3", "mean": -2.12, "tensor": [[-1.43, 0.82, 0.46], [0.8, -3.27, -1.22], [0.49, -1.18, -1.66]]}, {"site": "O4", "mean": -1.94, "tensor": [[-1.45, 0.46, 0.51], [0.43, -2.21, -0.91], [0.47, -0.94, -2.14]]}]}, "structure": {"cell": {"a": 8.923, "c": 24.765}, "sites": [["Ba", "3a", 0, 0, 0], ["Zr", "6c", 0, 0, 0.1481], ["Zr", "6c", 0, 0, 0.3527], ["As", "18f", 0.0036, 0.2845, 0.7484], ["O", "18f", 0.0151, 0.1854, 0.0906], ["O", "18f", 0.0167, 0.8193, 0.1934], ["O", "18f", 0.0736, 0.2184, 0.3978], ["O", "18f", 0.0856, 0.2192, 0.6984]], "relaxed_in": "r²SCAN", "starting_structure": "a guess, made by putting other elements into another crystal's structure, and relaxing or resizing it with learned potentials"}, "ground_state": {"method": "r²SCAN", "program": "dft", "energy_above_hull_meV_per_atom": 0, "magnetic_order": "none"}, "run_times": {"this_property": ["HSE06 single point (35 atoms, 9 k-points): 31 s on 16 vCPUs (Intel Xeon).", "HSE06 DFPT permittivity and Born charges with their ground state (35 atoms, 9 k-points, further k-points of its own for the field's response): 3.4 min on 32 vCPUs (Intel Xeon).", "Together these used 1.9 vCPU-hours."]}}